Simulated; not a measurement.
{"material": "MgPd on Si(001)", "family": "metallic compounds on silicon and germanium", "design": {"semiconductor": "Si", "face": "(001)", "contact": "MgPd"}, "name": "MgPd on Si(001)", "semiconductor": "Si", "semiconductor_face": "(001)", "contact": "MgPd", "contact_structure": "relaxed from COD 1538006", "contact_space_group": "Pm-3m", "spin": "none, so any magnetic order is left out", "terminating_element": null, "segregated_element": null, "method": "Periodic cells of alternating semiconductor and contact, each with two interfaces and its own orientation of the contact, which takes the strain. The learned potential PET-MAD chose each cell's endings and arrangement. Our DFT code then relaxed all but the semiconductor's middle in r²SCAN (PAW, 480 eV). A barrier joins r²SCAN's Fermi level to the bulk's HSE06 band edges through the electrostatic potential in that middle, with spin–orbit coupling in the valence edge. It and the interface energy are means of the cell's two interfaces. The interface energy is against the bulk semiconductor and the strained contact, whose strain energy is the learned potential's, at the chemical potentials given, which are in the middle of any range that is left free, and against the pure element for any added atoms. That with no reservoir has each cell at the potentials that favour it least, of those that the two crystals allow. A relaxation has settled once its forces are under 0.12 eV/Å and the next step promises under 0.03 eV, or once they are under 0.35 eV/Å and two steps have gained under 0.03 eV.", "check_against_measurements": {"summary": "This method failed its comparison with measurements on such contacts. Against published barriers of 12 compound contacts on Si and Ge, half of them sputtered nitrides and most with one reading, it was 0.30 eV off (root mean square). The difference between two contacts was 0.36 eV off, which is worse than the 0.26 eV of predicting none, and had the right sign in only 7 of 18 pairs that differ by 0.2 eV or more. Three of the nitrides, including the worst miss, had an amorphous layer at the interface, which the calculation lacks, but it fails without them too. SiGe and interface energies are unchecked. So these values are this method's, and aren't known to be a real contact's.", "properties": {}}, "notes": ["with one cell, the barrier is that of the arrangement found, and another search could give a different one", "every interface is clean and at 0 K; the search lets the outer 3 to 4 Å of each crystal mix, which for a reactive metal can take up most or all of the contact, as that may be only 11 Å thick", "the search is short and can miss the lowest arrangement, and the barriers have no image lowering or band bending", "the k-mesh is shifted to leave out the zone's centre, so states at a band's very edge aren't sampled; a negative barrier means that the Fermi level lies in the band, and its size is rough", "VASP supplied the band edges' small steps from the k-mesh to the true extrema, and the spin–orbit shift"], "electron_barrier_eV": 0.54, "hole_barrier_eV": 0.58, "hse06_band_gap_eV": 1.12, "interface_energy_J_per_m2": 0.39, "interface_energy_with_no_reservoir_J_per_m2": 0.91, "values_are": "means over the cells", "cells_without_a_result": 0, "barrier_standard_error_eV": 0.14, "barrier_standard_error_is": "from the 0.14 eV by which such a contact's cells usually scatter", "chemical_potentials_against_the_elements_eV": {"Si": 0.0, "Mg": -0.72, "Pd": -0.72}, "cells": [{"contact_face": "(111)", "contact_strains_percent": [3.5, -0.4], "area_angstrom2": 88.8, "formula": "Mg35Pd43Si106", "electron_barrier_eV": 0.54, "hole_barrier_eV": 0.58, "interface_energy_J_per_m2": 0.39, "k_mesh": [4, 2, 1], "largest_force_eV_per_angstrom": 0.038, "relaxation_settled": true, "thickest_mixed_layer_angstrom": 1.3, "contact_atoms": 78, "contact_atoms_over_3.6_angstrom_from_the_semiconductors": 45, "structure_from_the_learned_potential": {"lattice_angstrom": [[-7.693, 0.0, 0.0], [-3.846, -11.539, 0.0], [0.118, -1.956, 37.612]], "species": ["Mg", "Mg", "Mg", "Mg", "Mg", "Pd", "Pd", "Pd", "Pd", "Pd", "Mg", "Mg", "Mg", "Mg", "Mg", "Pd", "Pd", "Pd", "Pd", "Pd", "Si", "Si", "Si", "Si", "Si", "Pd", "Si", "Si", "Si", "Si", "Si", "Si", "Si", "Si", "Si", "Si", "Si", "Si", "Si", "Si", "Si", "Si", "Si", "Si", "Si", "Si", "Si", "Si", "Si", "Si", "Si", "Si", "Si", "Si", "Si", "Si", "Si", "Si", "Si", "Si", "Si", "Si", "Si", "Si", "Si", "Si", "Si", "Si", "Si", "Si", "Si", "Si", "Si", "Si", "Si", "Si", "Si", "Si", "Si", "Si", "Si", "Si", "Si", "Si", "Si", "Si", "Si", "Si", "Si", "Si", "Si", "Si", "Si", "Si", "Si", "Si", "Si", "Si", "Si", "Si", "Si", "Si", "Si", "Si", "Si", "Si", "Si", "Si", "Si", "Si", "Si", "Si", "Si", "Si", "Si", "Si", "Si", "Si", "Si", "Si", "Si", "Si", "Pd", "Pd", "Si", "Si", "Si", "Si", "Si", "Pd", "Pd", "Pd", "Pd", "Pd", "Mg", "Mg", "Mg", "Mg", "Mg", "Pd", "Pd", "Pd", "Pd", "Pd", "Mg", "Mg", "Mg", "Mg", "Mg", "Pd", "Pd", "Pd", "Pd", "Pd", "Mg", "Mg", "Mg", "Mg", "Mg", "Pd", "Pd", "Pd", "Pd", "Pd", "Mg", "Mg", "Mg", "Mg", "Mg", "Pd", "Pd", "Pd", "Pd", "Pd", "Mg", "Mg", "Mg", "Mg", "Mg", "Pd", "Pd", "Pd", "Pd", "Pd"], "cartesian_positions_angstrom": [[-3.18, -2.306, -15.23], [-7.012, -9.231, -15.207], [-10.823, -11.535, -15.163], [-3.159, -6.908, -15.124], [-7.012, -4.633, -15.124], [-8.28, -2.295, -14.343], [-4.414, -9.25, -14.316], [-4.441, -4.561, -14.136], [-4.359, -0.007, -14.142], [-8.258, -6.993, -14.107], [-9.536, -9.352, -13.357], [-5.704, -2.205, -13.364], [-1.845, -4.701, -13.322], [-5.605, -11.53, -13.309], [-5.683, -6.8, -13.153], [-3.023, -2.282, -12.521], [-6.793, -9.209, -12.504], [-3.006, -7.146, -12.288], [-6.904, -4.384, -12.246], [-10.712, -11.533, -12.171], [-8.215, -2.336, -12.0], [-4.385, -9.084, -11.97], [-4.439, -4.161, -11.725], [-8.291, -7.433, -11.693], [-4.35, 0.007, -11.725], [-1.739, -3.991, -10.727], [-3.756, -5.938, -10.328], [-7.694, -9.628, -10.305], [-3.855, -1.888, -10.291], [-7.635, -5.683, -10.286], [-3.834, -10.246, -10.024], [-7.677, -1.168, -10.032], [-5.702, -5.834, -8.93], [-9.577, -9.629, -8.868], [-1.958, -1.827, -8.843], [-5.752, -1.905, -8.877], [-5.821, -9.706, -8.826], [-9.58, -5.723, -8.854], [-5.767, -3.878, -7.556], [-5.758, -7.724, -7.524], [-9.609, -7.692, -7.517], [-1.917, -3.799, -7.492], [-9.556, -11.539, -7.463], [-5.834, -11.533, -7.382], [-7.682, -7.696, -6.144], [-7.676, -3.847, -6.142], [-3.842, -7.695, -6.141], [-3.857, -3.836, -6.144], [-3.867, -0.002, -6.048], [0.012, -0.0, -6.126], [-7.693, -5.77, -4.76], [-7.693, -1.923, -4.76], [-3.846, -5.77, -4.76], [-3.846, -1.923, -4.76], [-7.693, -9.616, -4.76], [-3.846, -9.616, -4.76], [-5.77, -9.616, -3.4], [-5.77, -5.77, -3.4], [-9.616, -9.616, -3.4], [-1.923, -5.77, -3.4], [-1.923, -1.923, -3.4], [-5.77, -1.923, -3.4], [-5.77, -7.693, -2.04], [-5.77, -3.846, -2.04], [-9.616, -7.693, -2.04], [-1.923, -3.846, -2.04], [-1.923, 0.0, -2.04], [-5.77, 0.0, -2.04], [0.0, 0.0, -0.68], [-3.846, -7.693, -0.68], [-3.846, 0.0, -0.68], [-7.693, -7.693, -0.68], [-7.693, -3.846, -0.68], [-3.846, -3.846, -0.68], [-3.846, -9.616, 0.68], [-3.846, -5.77, 0.68], [-7.693, -9.616, 0.68], [-7.693, -5.77, 0.68], [-7.693, -1.923, 0.68], [-3.846, -1.923, 0.68], [-5.77, -1.923, 2.04], [-9.616, -9.616, 2.04], [-1.923, -1.923, 2.04], [-5.77, -9.616, 2.04], [-5.77, -5.77, 2.04], [-1.923, -5.77, 2.04], [-5.77, 0.0, 3.4], [-9.616, -7.693, 3.4], [-1.923, 0.0, 3.4], [-5.77, -7.693, 3.4], [-5.77, -3.846, 3.4], [-1.923, -3.846, 3.4], [-3.846, -3.846, 4.76], [-3.846, 0.0, 4.76], [-7.693, -3.846, 4.76], [0.0, 0.0, 4.76], [-3.846, -7.693, 4.76], [-7.693, -7.693, 4.76], [-3.869, -1.924, 6.134], [-7.696, -9.619, 6.139], [-7.681, -1.924, 6.055], [-3.843, -9.625, 6.14], [-3.85, -5.768, 6.137], [-7.689, -5.762, 6.139], [-1.87, -1.929, 7.393], [-5.842, -1.927, 7.478], [-5.768, -5.764, 7.524], [-9.616, -9.63, 7.526], [-1.926, -5.739, 7.503], [-5.772, -9.656, 7.505], [-9.644, -7.669, 8.862], [-5.795, -7.724, 8.864], [-1.892, -0.092, 8.851], [-1.892, -3.768, 8.851], [-5.813, -0.02, 8.887], [-5.812, -3.836, 8.886], [-3.88, -0.707, 10.033], [-3.879, -3.15, 10.031], [-7.745, -7.805, 10.292], [-3.898, -7.595, 10.295], [-7.702, -0.03, 10.317], [-7.7, -3.833, 10.316], [-6.006, -9.528, 10.721], [-2.141, -5.888, 10.733], [-7.21, -1.931, 11.755], [-3.251, -9.324, 11.754], [-7.098, -6.074, 11.75], [-3.353, -4.261, 12.036], [-7.204, -11.143, 12.043], [-4.695, -1.93, 12.189], [-8.482, -9.069, 12.289], [-4.632, -6.331, 12.292], [-4.685, -11.185, 12.55], [-8.532, -4.211, 12.551], [-5.843, -8.768, 13.337], [-9.688, -6.642, 13.339], [-2.095, -1.933, 13.369], [-5.843, -4.139, 13.409], [-9.691, -11.268, 13.412], [-7.184, -1.935, 14.172], [-3.256, -8.922, 14.168], [-7.101, -6.486, 14.162], [-3.265, -4.227, 14.376], [-7.108, -11.181, 14.384], [-8.367, -8.847, 15.176], [-4.523, -6.573, 15.173], [-4.568, -1.938, 15.211], [-4.513, -11.174, 15.271], [-8.362, -4.244, 15.265], [-9.607, -11.172, 16.147], [-5.788, -8.849, 16.104], [-9.638, -6.575, 16.092], [-5.765, -4.249, 16.14], [-1.975, -1.941, 16.13], [-3.191, -4.263, 17.065], [-7.051, -1.941, 17.004], [-7.033, -11.163, 17.076], [-3.192, -8.862, 17.001], [-7.041, -6.565, 16.995], [-4.462, -1.945, 17.937], [-4.44, -11.166, 17.942], [-8.297, -8.859, 17.934], [-4.459, -6.571, 17.927], [-8.291, -4.257, 17.927], [-9.556, -6.572, 18.824], [-5.711, -4.26, 18.827], [-1.863, -1.945, 18.831], [-9.552, -11.171, 18.836], [-5.705, -8.862, 18.851], [-3.131, -4.263, 19.722], [-6.958, -1.946, 19.723], [-6.972, -11.173, 19.74], [-3.11, -8.864, 19.745], [-6.964, -6.568, 19.736], [-8.213, -8.87, 20.675], [-4.379, -6.576, 20.66], [-8.23, -4.264, 20.585], [-4.369, -1.951, 20.652], [-4.379, -11.168, 20.606], [-9.472, -6.582, 21.55], [-5.657, -4.258, 21.516], [-1.756, -1.95, 21.534], [-9.496, -11.186, 21.525], [-5.626, -8.858, 21.614]]}, "structure_relaxed_in_r2scan": {"lattice_angstrom": [[-7.693, 0.0, 0.0], [-3.846, -11.539, 0.0], [0.113, -1.899, 37.614]], "species": ["Mg", "Mg", "Mg", "Mg", "Mg", "Pd", "Pd", "Pd", "Pd", "Pd", "Mg", "Mg", "Mg", "Mg", "Mg", "Pd", "Pd", "Pd", "Pd", "Pd", "Si", "Si", "Si", "Si", "Si", "Pd", "Si", "Si", "Si", "Si", "Si", "Si", "Si", "Si", "Si", "Si", "Si", "Si", "Si", "Si", "Si", "Si", "Si", "Si", "Si", "Si", "Si", "Si", "Si", "Si", "Si", "Si", "Si", "Si", "Si", "Si", "Si", "Si", "Si", "Si", "Si", "Si", "Si", "Si", "Si", "Si", "Si", "Si", "Si", "Si", "Si", "Si", "Si", "Si", "Si", "Si", "Si", "Si", "Si", "Si", "Si", "Si", "Si", "Si", "Si", "Si", "Si", "Si", "Si", "Si", "Si", "Si", "Si", "Si", "Si", "Si", "Si", "Si", "Si", "Si", "Si", "Si", "Si", "Si", "Si", "Si", "Si", "Si", "Si", "Si", "Si", "Si", "Si", "Si", "Si", "Si", "Si", "Si", "Si", "Si", "Si", "Si", "Pd", "Pd", "Si", "Si", "Si", "Si", "Si", "Pd", "Pd", "Pd", "Pd", "Pd", "Mg", "Mg", "Mg", "Mg", "Mg", "Pd", "Pd", "Pd", "Pd", "Pd", "Mg", "Mg", "Mg", "Mg", "Mg", "Pd", "Pd", "Pd", "Pd", "Pd", "Mg", "Mg", "Mg", "Mg", "Mg", "Pd", "Pd", "Pd", "Pd", "Pd", "Mg", "Mg", "Mg", "Mg", "Mg", "Pd", "Pd", "Pd", "Pd", "Pd", "Mg", "Mg", "Mg", "Mg", "Mg", "Pd", "Pd", "Pd", "Pd", "Pd"], "cartesian_positions_angstrom": [[-3.178, -2.329, -15.23], [-7.014, -9.244, -15.21], [-10.832, -11.542, -15.162], [-3.166, -6.919, -15.132], [-7.018, -4.641, -15.13], [-8.271, -2.302, -14.326], [-4.414, -9.244, -14.3], [-4.451, -4.567, -14.132], [-4.364, -0.01, -14.147], [-8.271, -6.991, -14.114], [-9.551, -9.352, -13.367], [-5.719, -2.199, -13.376], [-1.855, -4.696, -13.318], [-5.619, -11.521, -13.329], [-5.69, -6.81, -13.188], [-3.057, -2.27, -12.516], [-6.829, -9.188, -12.509], [-3.029, -7.152, -12.294], [-6.906, -4.375, -12.258], [-10.733, -11.524, -12.158], [-8.25, -2.348, -11.991], [-4.413, -9.099, -11.969], [-4.45, -4.173, -11.733], [-8.308, -7.42, -11.696], [-4.366, -0.01, -11.738], [-1.771, -3.994, -10.716], [-3.755, -5.918, -10.328], [-7.69, -9.67, -10.306], [-3.827, -1.863, -10.265], [-7.638, -5.683, -10.3], [-3.843, -10.243, -10.025], [-7.669, -1.182, -10.031], [-5.706, -5.846, -8.939], [-9.582, -9.621, -8.878], [-1.941, -1.82, -8.816], [-5.744, -1.921, -8.88], [-5.825, -9.711, -8.817], [-9.563, -5.717, -8.849], [-5.763, -3.889, -7.559], [-5.764, -7.727, -7.524], [-9.61, -7.69, -7.524], [-1.912, -3.804, -7.485], [-9.553, -11.54, -7.477], [-5.829, -11.528, -7.363], [-7.685, -7.7, -6.145], [-7.67, -3.846, -6.14], [-3.844, -7.695, -6.144], [-3.856, -3.834, -6.145], [-3.872, 0.0, -6.047], [0.023, 0.002, -6.127], [-7.693, -5.77, -4.76], [-7.693, -1.923, -4.76], [-3.846, -5.77, -4.76], [-3.846, -1.923, -4.76], [-7.693, -9.616, -4.76], [-3.846, -9.616, -4.76], [-5.77, -9.616, -3.4], [-5.77, -5.77, -3.4], [-9.616, -9.616, -3.4], [-1.923, -5.77, -3.4], [-1.923, -1.923, -3.4], [-5.77, -1.923, -3.4], [-5.77, -7.693, -2.04], [-5.77, -3.846, -2.04], [-9.616, -7.693, -2.04], [-1.923, -3.846, -2.04], [-1.923, 0.0, -2.04], [-5.77, 0.0, -2.04], [0.0, 0.0, -0.68], [-3.846, -7.693, -0.68], [-3.846, 0.0, -0.68], [-7.693, -7.693, -0.68], [-7.693, -3.846, -0.68], [-3.846, -3.846, -0.68], [-3.846, -9.616, 0.68], [-3.846, -5.77, 0.68], [-7.693, -9.616, 0.68], [-7.693, -5.77, 0.68], [-7.693, -1.923, 0.68], [-3.846, -1.923, 0.68], [-5.77, -1.923, 2.04], [-9.616, -9.616, 2.04], [-1.923, -1.923, 2.04], [-5.77, -9.616, 2.04], [-5.77, -5.77, 2.04], [-1.923, -5.77, 2.04], [-5.77, 0.0, 3.4], [-9.616, -7.693, 3.4], [-1.923, 0.0, 3.4], [-5.77, -7.693, 3.4], [-5.77, -3.846, 3.4], [-1.923, -3.846, 3.4], [-3.846, -3.846, 4.76], [-3.846, 0.0, 4.76], [-7.693, -3.846, 4.76], [0.0, 0.0, 4.76], [-3.846, -7.693, 4.76], [-7.693, -7.693, 4.76], [-3.881, -1.924, 6.13], [-7.696, -9.62, 6.139], [-7.68, -1.924, 6.05], [-3.838, -9.627, 6.142], [-3.851, -5.767, 6.14], [-7.686, -5.76, 6.143], [-1.878, -1.922, 7.366], [-5.847, -1.931, 7.481], [-5.767, -5.771, 7.533], [-9.61, -9.625, 7.533], [-1.924, -5.743, 7.506], [-5.769, -9.648, 7.503], [-9.648, -7.666, 8.875], [-5.797, -7.731, 8.879], [-1.898, -0.094, 8.83], [-1.906, -3.749, 8.826], [-5.812, -0.018, 8.889], [-5.822, -3.847, 8.893], [-3.877, -0.71, 10.03], [-3.884, -3.155, 10.03], [-7.734, -7.811, 10.314], [-3.886, -7.602, 10.323], [-7.711, -0.05, 10.299], [-7.73, -3.772, 10.296], [-5.969, -9.525, 10.735], [-2.108, -5.892, 10.729], [-7.191, -1.928, 11.773], [-3.238, -9.36, 11.728], [-7.091, -6.1, 11.772], [-3.317, -4.278, 12.03], [-7.162, -11.15, 12.038], [-4.664, -1.947, 12.181], [-8.481, -9.11, 12.285], [-4.636, -6.311, 12.299], [-4.652, -11.22, 12.557], [-8.483, -4.222, 12.547], [-5.837, -8.79, 13.34], [-9.681, -6.646, 13.336], [-2.073, -1.949, 13.396], [-5.83, -4.139, 13.423], [-9.676, -11.286, 13.428], [-7.173, -1.94, 14.19], [-3.249, -8.931, 14.143], [-7.091, -6.502, 14.179], [-3.267, -4.238, 14.361], [-7.121, -11.201, 14.37], [-8.372, -8.86, 15.175], [-4.514, -6.579, 15.173], [-4.563, -1.949, 15.216], [-4.517, -11.168, 15.271], [-8.364, -4.252, 15.265], [-9.615, -11.195, 16.134], [-5.798, -8.841, 16.075], [-9.645, -6.592, 16.073], [-5.775, -4.254, 16.125], [-1.978, -1.936, 16.129], [-3.196, -4.267, 17.061], [-7.052, -1.946, 17.007], [-7.038, -11.15, 17.07], [-3.205, -8.862, 16.994], [-7.055, -6.565, 17.005], [-4.45, -1.946, 17.946], [-4.453, -11.162, 17.937], [-8.317, -8.856, 17.936], [-4.467, -6.556, 17.926], [-8.309, -4.251, 17.926], [-9.565, -6.565, 18.824], [-5.717, -4.242, 18.828], [-1.866, -1.937, 18.834], [-9.559, -11.169, 18.838], [-5.71, -8.848, 18.843], [-3.132, -4.25, 19.726], [-6.977, -1.928, 19.719], [-6.964, -11.161, 19.74], [-3.118, -8.859, 19.739], [-6.962, -6.555, 19.733], [-8.215, -8.846, 20.666], [-4.38, -6.549, 20.659], [-8.239, -4.251, 20.591], [-4.379, -1.922, 20.654], [-4.38, -11.143, 20.607], [-9.477, -6.561, 21.576], [-5.662, -4.206, 21.532], [-1.762, -1.919, 21.542], [-9.492, -11.152, 21.545], [-5.628, -8.812, 21.621]]}}], "notes_on_the_results": {"notes": ["the search could add or remove atoms at the chemical potentials given, as if from a reservoir, and the interface energy includes what that gained; had the two crystals been their only source, with pure elements left over, the same cells would give 0.91 J/m², or less if those elements reacted in turn"]}, "run_times": ["structure search with the learned potential PET-MAD, 4 runs (154 to 192 atoms): 660 to 1,021 s each on 16 vCPUs (AMD EPYC).", "r²SCAN relaxation in our DFT code (184 atoms): 377 s on 16 vCPUs (Intel Xeon).", "r²SCAN single point in our DFT code (184 atoms): 504 s on 16 vCPUs (AMD EPYC)."]}